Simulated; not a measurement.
{"formula": "PtSe2", "space_group": "P-3m1", "property": "Seebeck coefficient against doping and temperature", "of": {"carriers": "holes"}, "method": {"name": "Boltzmann equation at a constant relaxation time, on HSE06's bands with spin–orbit coupling, as our own script fitted them to its levels and r²SCAN's", "program": "The DFT code and BoltzTraP2 26.3.1", "known_error": "In our tests on five undoped semimetals at 300 K, it had the wrong sign in two, and missed the measured coefficients by 8 to 79 μV/K, while it gave another, Fe₂VAl, a false gap of about 1 eV. Our only test on a doped crystal whose bands overlap by over 0.1 eV in r²SCAN was Cu₃SbSe₄, which is really a semiconductor, and there it missed measured coefficients by up to 370 μV/K."}, "notes": ["BoltzTraP2 interpolated the bands from 520 k-points that symmetry leaves distinct, and misses further points near the edges by about 1 meV.", "Each mass is that of one parabolic band with as many holes and the same conductivity or Seebeck coefficient. Those are of the holes alone, and count the undoped crystal's own among them.", "The values without an axis are for grains of all orientations side by side.", "While one sign of carrier conducts, the coefficient depends on how the relaxation time changes with energy, and not on its length. The second set of values has scattering in proportion to the density of states, which in doped crystals missed measurements by more, nearly always falling short, and sometimes had the wrong sign.", "Doping only moves the Fermi level in the static crystal's bands, which is crude at 10²¹ per cm³. Phonon drag and polarons are left out, and whether the crystal can be so doped or so heated isn't calculated."], "caution": "Some of these results are doubtful; see the notes after them.", "values": {"net_doping_per_cm3": [1e+18, 1e+19, 1e+20, 1e+21], "seebeck_coefficient_microvolt_per_K": {"300 K": [-90, -12, 73, null], "600 K": [-107, -81, 96, null], "900 K": [-104, -92, 30, null]}, "seebeck_coefficient_with_scattering_by_density_of_states_microvolt_per_K": {"300 K": [-8, 29, 35, null], "600 K": [17, 25, 58, null], "900 K": [35, 38, 58, null]}, "seebeck_coefficient_by_axis_microvolt_per_K": {"a": {"300 K": [-130, -53, 82, null], "600 K": [-137, -111, 101, null], "900 K": [-122, -110, 24, null]}, "c": {"300 K": [-38, 32, 64, null], "600 K": [-65, -40, 91, null], "900 K": [-77, -65, 38, null]}}, "conductivity_over_relaxation_time_1e18_per_ohm_m_s": {"300 K": [1.7, 1.6, 6.3, null], "600 K": [5.1, 4.9, 7.0, null], "900 K": [11, 10, 11, null]}, "conductivity_over_relaxation_time_by_axis_1e18_per_ohm_m_s": {"a": {"300 K": [1.5, 1.3, 4.7, null], "600 K": [4.5, 4.3, 5.6, null], "900 K": [9.6, 9.4, 9.4, null]}, "c": {"300 K": [2.3, 2.3, 9.3, null], "600 K": [6.3, 6.2, 9.7, null], "900 K": [12, 12, 13, null]}}, "undoped_seebeck_coefficient_microvolt_per_K": {"300 K": -98, "600 K": -110, "900 K": -106}, "undoped_seebeck_coefficient_with_scattering_by_density_of_states_microvolt_per_K": {"300 K": -13, "600 K": 16, "900 K": 34}, "undoped_seebeck_coefficient_by_axis_microvolt_per_K": {"a": {"300 K": -137, "600 K": -140, "900 K": -124}, "c": {"300 K": -46, "600 K": -68, "900 K": -78}}, "undoped_conductivity_over_relaxation_time_1e18_per_ohm_m_s": {"300 K": 1.8, "600 K": 5.1, "900 K": 11}, "undoped_conductivity_over_relaxation_time_by_axis_1e18_per_ohm_m_s": {"a": {"300 K": 1.5, "600 K": 4.5, "900 K": 9.6}, "c": {"300 K": 2.3, "600 K": 6.3, "900 K": 13}}, "undoped_carriers_of_each_sign_per_cm3": {"300 K": 9.3e+18, "600 K": 3.2e+19, "900 K": 7.4e+19}, "fermi_level_below_the_valence_band_top_eV": {"300 K": [0.02, 0.03, 0.15, null], "600 K": [0.04, 0.05, 0.14, null], "900 K": [0.07, 0.07, 0.14, null]}, "conductivity_mass_in_electron_masses": {"300 K": [0.41, 0.42, 0.45, null], "600 K": [0.44, 0.44, 0.45, null], "900 K": [0.46, 0.46, 0.46, null]}, "seebeck_mass_in_electron_masses": {"300 K": [0.46, 0.46, 0.55, null], "600 K": [0.54, 0.54, 0.6, null], "900 K": [0.64, 0.64, 0.67, null]}, "highest_power_factor_over_relaxation_time_1e10_W_per_m_K2_s": {"300 K": 4.4, "600 K": 16, "900 K": 31}, "doping_at_that_power_factor_per_cm3": {"300 K": 4e+20, "600 K": 5e+20, "900 K": 8e+20}, "seebeck_coefficient_at_that_power_factor_microvolt_per_K": {"300 K": 43, "600 K": 73, "900 K": 83}, "with_a_coefficient_of_at_least_100_microvolt_per_K": {"highest_power_factor_over_relaxation_time_1e10_W_per_m_K2_s": {"600 K": 13, "900 K": 29}, "doping_at_that_power_factor_per_cm3": {"600 K": 2e+20, "900 K": 5e+20}, "seebeck_coefficient_at_that_power_factor_microvolt_per_K": {"600 K": 100, "900 K": 101}}, "gap_of_these_bands_eV": 0.0}, "structure": {"cell": {"a": 3.729, "c": 5.271}, "sites": [["Pt", "1a", 0, 0, 0], ["Se", "2d", "1/3", "2/3", 0.2464]], "relaxed_in": "r²SCAN+rVV10", "starting_structure": "a measured one from the Crystallography Open Database"}, "ground_state": {"method": "r²SCAN+rVV10", "program": "dft", "energy_above_hull_meV_per_atom": 0, "magnetic_order": "none"}, "notes_on_the_results": {"notes": ["The bands are r²SCAN's, corrected by a fit to HSE06's own levels at 83 k-points. Near the edges the fit misses a point that is left out of it by about 4 meV, on average.", "The bands have next to no gap or overlap, against an overlap of 0.18 eV in r²SCAN with spin–orbit coupling. A narrow gap or an overlap can change much with the method, and these results with it.", "Within 0.3 eV of their top, the valence bands have maxima at Γ (one valley).", "If the real crystal has a gap, even HSE06 may leave it too narrow or closed, since the structure was relaxed without one, which can move the bonds that set it.", "The undoped crystal's own electrons and holes change the coefficient by 10 μV/K or more up to 10¹⁹ per cm³ at 300 K, up to 10²⁰ at 600 K and up to 10²⁰ at 900 K, and the second set's often at heavier doping and lower temperature too. Those values, of which some even have their sign reversed, hang on the gap, and on giving electrons and holes the same relaxation time.", "The undoped values hang on the gap, and the coefficient above all on the assumption that electrons and holes have the same relaxation time. At 600 and 900 K the two sets disagree even in its sign, so the bands alone don't settle it.", "A null Seebeck coefficient at one doping is where the Fermi level would lie over 0.5 eV beyond the gap, which wasn't calculated.", "The highest power factor is sought among the dopings of 10¹⁷ to 10²¹ per cm³ that give the coefficient the carriers' own sign, and leave the Fermi level within 0.5 eV of the gap. At 300, 600 and 900 K its coefficient is under 100 μV/K in size, so the carriers' own conduction of heat would leave a poor thermoelectric."]}, "run_times": {"this_property": ["r²SCAN single point, 2 runs (3 atoms): 2 s (144 k-points) and 9 s (3,888 k-points) on 4 vCPUs (AMD EPYC).", "r²SCAN single point with band energies, 2 runs (3 atoms, 864 k-points): 3 s (bands at 14 k-points) and 7 s (bands at 389 k-points) on 4 vCPUs (AMD EPYC).", "r²SCAN single point with band energies (3 atoms, 864 k-points, bands at 1,251 k-points): 9 s on 16 vCPUs (Intel Xeon).", "r²SCAN+SOC single point with band energies, 5 runs (3 atoms, 972 k-points): from 13 s (bands at 80 k-points) to 25 s (bands at 146 k-points) on 16 vCPUs (AMD EPYC), summing to 92 s.", "r²SCAN+SOC single point with band energies, 2 runs (3 atoms, 972 k-points): 51 s (bands at 49 k-points) and 61 s (bands at 24 k-points) on 4 vCPUs (Intel Xeon).", "Gaussian-process model of a hybrid's correction to the bands, 4 runs: 2 s each on 4 vCPUs (AMD EPYC), summing to 8 s.", "HSE06+SOC single point with band energies, 3 runs (3 atoms, 144 k-points, light settings): from 2.2 min (bands at 18 k-points) to 4.2 min (bands at 23 k-points) on 16 vCPUs (AMD EPYC), summing to 9.6 min.", "BoltzTraP2, band interpolation and Boltzmann transport (3 atoms, 3 bands, 520 irreducible k-points): 12 s on 4 vCPUs (AMD EPYC).", "BoltzTraP2, band interpolation and search for valleys (3 atoms, 3 bands, 520 irreducible k-points): 10 s on 4 vCPUs (AMD EPYC).", "Together these used 3.2 vCPU-hours."]}}